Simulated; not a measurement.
{"guest": "H", "face": "MnP-type RhSi(011)", "about": "H in place of Si, from the face inwards. That bears on whether it gathers at the face of a growing film of RhSi, or is buried in it. The face was cut from the crystal with a = 5.57, b = 3.11, c = 6.39 Å, with Si outermost.", "method": "Plane-wave PAW DFT in VASP 6.6.1, with its usual datasets at 450 eV. rev-vdW-DF2 made the structures, from the proposals of the learned potential PET-MAD. RPBE, BEEF-vdW and r²SCAN+rVV10 are single points on those, with all lengths scaled to each one's own lattice. The face is an ideal one, in a small cell with no other defect, and energies are electronic unless they say otherwise. The slab is Rh32Si32, 9.8 Å thick with its lowest 20 atoms held, in a cell of 0.79 nm² by 23.6 Å. Its k-mesh is 3×3 for structures and 4×4 shifted for energies, which are extrapolated from a Gaussian smearing of 0.2 eV, and have a dipole correction. The slab's runs have no spin, and each state was tested for a magnet from one start in rev-vdW-DF2. Against rev-vdW-DF2's, lengths are +0.8% in RPBE, +0.5% in BEEF-vdW, -0.5% in r²SCAN+rVV10. The guest is counted from ½ H2, in the gas, and the atom that it replaces from solid Si, which needn't be in equilibrium with this compound.", "search": "One Si atom was replaced in each of 4 of its planes. At each site, PET-MAD relaxed 32 starts up to 1.5 Å off the site, and DFT the lowest one or two that stayed within 2.4 Å of it and left the other atoms on theirs. Any structure in which whole planes of the film had slid was set aside, even if lower, since these values are for the unfaulted film. The guest may be lower between the atoms, on top of the face, or where a neighbour has filled the site, none of which is sought here, and nor is any barrier.", "known_errors": ["Our check against measurements, mostly quoted ones, had only lone atoms in pure metals, with no halogen and only two on a lattice site. It added the interstitials' zero-point energies. For the deepest H's energy against the enthalpy of solution in the bulk, in 14 cases (H), rev-vdW-DF2 was off by a mean 0.11 eV (24% of their mean size), and by 21% in the changes between them, which met our mark. The first figure is 42% in RPBE, 52% in BEEF-vdW and 23% in r²SCAN+rVV10. For the face's state against the deepest, beside the enthalpy of segregation, in 15 cases (C, S, Si and H), rev-vdW-DF2 was off by a mean 0.29 eV (23% of their mean size), and by 56% in the changes between them, which missed our mark. The first figure is 25% in RPBE, 25% in BEEF-vdW and 30% in r²SCAN+rVV10. Those on a lattice site were off by 0.70 eV (50%) and 0.75 eV (79%), against measurements that we had marked beforehand as weak.", "In random samples, the differences between a case's states and tops moved by a mean 0.01 eV (1% of their mean size) and at most 0.10 eV, in 174 cases, with two more k-points each way in rev-vdW-DF2. Lone atoms' formation energies then moved by a mean 0.01 eV (1% of their mean size) and at most 0.14 eV, in 171 cases. The Bader charges' grid wasn't tested.", "Our DFT code, a second code with its own datasets, differed on the energies between states and tops by a mean 0.02 eV (1% of their mean size) and at most 0.14 eV, in 122 cases, and in r²SCAN+rVV10 by a mean 0.02 eV (1% of their mean size) and at most 0.15 eV, in 122 cases. It didn't repeat the formation energies.", "On lattice sites, a larger slab moved those differences in rev-vdW-DF2 by a mean 0.11 eV (13% of their mean size) and at most 0.53 eV, in 18 cases, and the formation energies by a mean 0.09 eV (5% of their mean size) and at most 0.59 eV, in 20 cases.", "Between the atoms, a larger slab moved those differences in rev-vdW-DF2 by a mean 0.08 eV (4% of their mean size) and at most 0.37 eV, in 9 cases, and the formation energies by a mean 0.05 eV (4% of their mean size) and at most 0.20 eV, in 9 cases.", "With three times the starts, on the same potential, 1 of 119 states and 1 of 15 tops were new or over 0.05 eV lower."], "sites": [{"site_under_the_outermost_atoms_Å": 0.0, "the_guest_lies": "at the side of the vacancy, whose own cost these energies include", "formation_energy_eV": {"rev-vdW-DF2": 1.59, "RPBE": 1.6, "BEEF-vdW": 1.57, "r²SCAN+rVV10": 1.61, "range": "0.04 eV, 3% of their mean size", "signs": "agree"}, "energy_over_that_at_4.2_Å_eV": {"rev-vdW-DF2": -0.99, "RPBE": -0.96, "BEEF-vdW": -1.0, "r²SCAN+rVV10": -1.01, "range": "0.05 eV, 5% of their mean size", "signs": "agree"}, "in_rev-vdW-DF2": {"move_off_the_site_Å": 1.05, "height_over_the_clean_face's_outermost_atoms_Å": -0.02, "nearest_neighbours_Å": {"Rh": [1.75, 1.85]}, "bader_charge_e": -0.17, "largest_move_of_a_film_atom_Å": 0.15, "it_and_its_neighbours_Å": "H 0.00 0.00 -0.02; Rh -0.70 1.35 -0.87; Rh 1.70 -0.41 -0.61"}}, {"site_under_the_outermost_atoms_Å": 1.4, "the_guest_lies": "at the side of the vacancy, whose own cost these energies include", "formation_energy_eV": {"rev-vdW-DF2": 2.41, "RPBE": 2.33, "BEEF-vdW": 2.33, "r²SCAN+rVV10": 2.46, "range": "0.13 eV, 5% of their mean size", "signs": "agree"}, "energy_over_that_at_4.2_Å_eV": {"rev-vdW-DF2": -0.16, "RPBE": -0.23, "BEEF-vdW": -0.23, "r²SCAN+rVV10": -0.15, "range": "0.08 eV, 42% of their mean size", "signs": "agree"}, "in_rev-vdW-DF2": {"move_off_the_site_Å": 1.63, "height_over_the_clean_face's_outermost_atoms_Å": -0.1, "nearest_neighbours_Å": {"Rh": [1.76, 1.79]}, "bader_charge_e": -0.15, "largest_move_of_a_film_atom_Å": 0.43, "it_and_its_neighbours_Å": "H 0.00 0.00 -0.10; Rh -1.41 -0.82 -0.76; Rh -0.09 1.72 -0.57"}}, {"site_under_the_outermost_atoms_Å": 2.6, "the_guest_lies": "in the site", "formation_energy_eV": {"rev-vdW-DF2": 2.49, "RPBE": 2.54, "BEEF-vdW": 2.57, "r²SCAN+rVV10": 2.64, "range": "0.15 eV, 6% of their mean size", "signs": "agree"}, "energy_over_that_at_4.2_Å_eV": {"rev-vdW-DF2": -0.09, "RPBE": -0.02, "BEEF-vdW": 0.0, "r²SCAN+rVV10": 0.02, "range": "0.11 eV, of values near zero", "signs": "too near zero to tell"}, "in_rev-vdW-DF2": {"move_off_the_site_Å": 0.7, "height_over_the_clean_face's_outermost_atoms_Å": -2.42, "nearest_neighbours_Å": {"Rh": [1.8, 1.92, 2.13, 2.16]}, "bader_charge_e": -0.1, "largest_move_of_a_film_atom_Å": 1.0, "it_and_its_neighbours_Å": "H 0.00 0.00 -2.42; Rh -0.52 -0.94 -0.97; Rh 0.83 1.44 -1.46; Rh 0.58 -1.82 -3.36; Rh -1.85 0.14 -3.52"}}, {"site_under_the_outermost_atoms_Å": 4.2, "the_guest_lies": "at the side of the vacancy, whose own cost these energies include", "formation_energy_eV": {"rev-vdW-DF2": 2.58, "RPBE": 2.56, "BEEF-vdW": 2.56, "r²SCAN+rVV10": 2.62, "range": "0.06 eV, 2% of their mean size", "signs": "agree"}, "in_rev-vdW-DF2": {"move_off_the_site_Å": 0.99, "height_over_the_clean_face's_outermost_atoms_Å": -4.29, "nearest_neighbours_Å": {"Rh": [1.83, 1.92, 1.97]}, "bader_charge_e": -0.15, "largest_move_of_a_film_atom_Å": 0.27, "it_and_its_neighbours_Å": "H 0.00 0.00 -4.29; Rh -0.67 1.54 -3.58; Rh 1.66 -0.38 -3.39; Rh 0.64 0.40 -6.11"}}], "run_times": ["rev-vdW-DF2 single points on a crystal at several volumes in VASP, 2 runs (2 to 8 atoms): 395 to 872 s each on 16 vCPUs (AMD EPYC).", "RPBE single points on a crystal at several volumes in VASP, 2 runs (2 to 8 atoms): 23 to 295 s each on 16 vCPUs (AMD EPYC).", "BEEF-vdW single points on a crystal at several volumes in VASP, 2 runs (2 to 8 atoms): 395 to 846 s each on 16 vCPUs (AMD EPYC).", "r²SCAN+rVV10 single points on a crystal at several volumes in VASP, 2 runs (2 to 8 atoms): 367 to 819 s each on 16 vCPUs (AMD EPYC).", "a search with the learned potential PET-MAD, 5 runs (64 atoms): 40 to 76 s each on 16 vCPUs (AMD EPYC).", "rev-vdW-DF2 relaxation of a slab in VASP, with the learned potential PET-MAD choosing the steps, 10 runs (64 atoms): 688 to 2,162 s each on 16 vCPUs (AMD EPYC, Intel Xeon).", "rev-vdW-DF2 single point on a slab in VASP, with Bader's charges by critic2, 6 runs (64 atoms): 607 to 869 s each on 16 vCPUs (AMD EPYC, Intel Xeon).", "RPBE, BEEF-vdW and r²SCAN+rVV10 single points on a slab in VASP, 5 runs (64 atoms): 2,163 to 4,323 s each on 16 vCPUs (AMD EPYC, Intel Xeon).", "rev-vdW-DF2 test for spin in VASP, 5 runs (64 atoms): 1,597 to 2,394 s each on 16 vCPUs (AMD EPYC, Intel Xeon).", "rev-vdW-DF2 relaxation of a molecule, and its single points in four functionals, in VASP (2 atoms): 132 s on 16 vCPUs (AMD EPYC)."]}